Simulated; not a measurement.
{"formula": "Zr2Au2In", "space_group": "P4/mbm", "property": "phonon-limited electrical resistivity", "method": {"name": "An attempt at harmonic phonons and their coupling to the electrons by linear response in r²SCAN, without spin–orbit coupling", "program": "dft", "known_error": "In our tests, several metals that have been made had an imaginary phonon in PBEsol, and of the 48 that didn't, three had one in r²SCAN."}, "notes": ["The remaining notes are on the crystal's structure and ground state.", "A real form can lie above another if it is made at high pressure or temperature. DFT can also misrank two forms, as r²SCAN puts rutile above anatase, and hcp Co above bcc."], "values": {"resistivity_300K_microohm_cm": null}, "structure": {"cell": {"a": 7.482, "c": 3.681}, "sites": [["Zr", "4g", 0.1715, 0.6715, 0], ["Au", "4h", 0.3704, 0.8704, 0.5], ["In", "2b", 0, 0, 0.5]], "relaxed_in": "r²SCAN", "starting_structure": "a calculated one from the Materials Project"}, "ground_state": {"method": "r²SCAN", "program": "dft", "energy_above_hull_meV_per_atom": 45, "magnetic_order": "none"}, "notes_on_the_results": {"notes": ["No value is given. In r²SCAN it has an imaginary harmonic phonon, of 6.6i meV at q = (0, 0, 0.5) in the reciprocal axes of the cell that is given. The crystal may distort, or be held by its atoms' own motion, or the functional may be wrong. In that phonon, Au has 56% of the atoms' mean square displacement and Zr 44%. That displacement is 56% along c and 44% in the plane of a and b. Of the mean square motion between Au and its nearest neighbours (Zr, In and Au), nearly all is across the bonds. Spin–orbit coupling is left out, which may matter with Au.", "The remaining notes are on the crystal's structure and ground state.", "The crystal lies 45 meV per atom above another structure of this formula, one from the Materials Project in space group P4_2/mnm."]}, "run_times": {"this_property": ["r²SCAN single point, 2 runs (10 atoms): 7 s (54 k-points) and 19 s (448 k-points) on 4 vCPUs (AMD EPYC).", "r²SCAN relaxation (10 atoms, 180 k-points, 2 steps): 17 s on 4 vCPUs (AMD EPYC).", "r²SCAN DFPT electron–phonon coupling with its ground state, Boltzmann resistivity and Eliashberg equations, stopped early after an imaginary phonon (10 atoms, 216 k-points, 8-point q-mesh): 2.8 min on 60 vCPUs (Intel Xeon).", "Together these used 2.8 vCPU-hours."]}}